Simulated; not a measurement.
{"formula": "Mg3RuRh2Ga3", "space_group": "P-62m", "property": "orbital make-up of the electronic states", "method": {"name": "r²SCAN, with Löwdin's projections of the states", "program": "our DFT code", "known_error": "In our tests on 61 crystals, our DFT code and VASP agreed within 0.05 eV on a centre and 1 point on a share nine times in ten, but another choice of orbitals often changes a share by 10 to 60% of itself, and typically moves a centre by 0.1 eV, or by 0.3 for an early metal's d and 0.7 for a metal's p."}, "notes": ["Our DFT code projects the states on free atoms' orbitals, made orthogonal by Löwdin's method, and our own script averages over energy, so counts and shares are approximate.", "A shell's centre is the mean energy of the middle 80% of its filled states, over all its element's atoms, and its marks are the means around their 10% and 90% points. Its count includes its share of the bonds, so a formally empty shell has one too.", "Energies are from the Fermi level, and states are counted down to −12 eV, or −17 for Ga 4s and Ga 4p. A shell may have gaps between its marks, so its centre is a mean and needn't be a level. Weight in a distant band can pull a mark far out, and the centre too.", "Densities of states are of both spins, and are converged to about 5%, except beside narrow peaks and in dips. Those at the Fermi level are averaged over about 0.1 eV, so beside a steep edge they take in its tail.", "The rest of the states lies in shells that aren't named, such as most elements' outer s, or in no orbital, as between the atoms. Most metals' empty p shells aren't projected on, so their neighbours' counts and shares take in part of that weight."], "values": {"filled_shells": {"Ru 4d": {"electrons_per_atom": 7.7, "centre_eV": -2.02, "lower_mark_eV": -4.5, "upper_mark_eV": -0.7}, "Rh 4d": {"electrons_per_atom": 8.7, "centre_eV": -2.29, "lower_mark_eV": -3.8, "upper_mark_eV": -1.1}, "Ga 4s": {"electrons_per_atom": 1.3, "centre_eV": -6.75, "lower_mark_eV": -8.8, "upper_mark_eV": -2.4}, "Ga 4p": {"electrons_per_atom": 2.4, "centre_eV": -3.37, "lower_mark_eV": -6.6, "upper_mark_eV": -0.7}}, "states_at_the_fermi_level_per_eV_per_atom": 0.37, "mean_states_per_eV_per_atom_in_ranges_from_the_fermi_level": {"−1.5 to 0 eV": 0.63, "−0.3 to 0 eV": 0.42, "0 to 0.3 eV": 0.36, "0 to 1.5 eV": 0.37}, "shares_at_the_fermi_level_percent": {"Ga 4p": 36, "Rh 4d": 23, "Ru 4d": 19, "Ga 4s": 6, "the rest": 16}, "states_at_the_fermi_level_per_eV_per_atom_of_its_element": {"Ru 4d": 0.61, "Rh 4d": 0.38, "Ga 4s": 0.07, "Ga 4p": 0.4}}, "structure": {"cell": {"a": 7.224, "c": 3.084}, "sites": [["Mg", "3f", 0.3845, 0, 0], ["Ru", "1a", 0, 0, 0], ["Rh", "2d", "1/3", "2/3", 0.5], ["Ga", "3g", 0.7164, 0, 0.5]], "relaxed_in": "r²SCAN", "starting_structure": "a calculated one from the Alexandria database"}, "ground_state": {"method": "r²SCAN", "program": "our DFT code", "energy_above_hull_meV_per_atom": 72, "magnetic_order": "none"}, "notes_on_the_results": {"notes": ["Within 1.5 eV of the Fermi level the density of states, per eV and atom and averaged over about 0.1 eV, is highest (1.21) at the lower end of that range. Within 1.5 eV of the Fermi level it is lowest (0.25) at +1.45 eV."]}, "run_times": {"this_property": ["Our DFT code, r²SCAN single point with density of states (9 atoms, 432 k-points, 2,541-point k-mesh for the density of states): 22 s on 16 vCPUs (AMD EPYC)."]}}